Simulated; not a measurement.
{"series": "Ions by the loss of H from MH2(py), in the gas", "what_changes": "the central atom, M", "about": "These values are gathered from the members' own records, and the series may have further members that aren't given here. A pair of members is compared in the methods that have both. The methods disagree on it if two put it in opposite orders, each by more than any stated margin, and it's otherwise too close to tell if one is within that margin. Signs are counted likewise. A percentage is null where the mean size is within the margin. Agreement between methods doesn't show that they're right.", "quantities": [{"quantity": "the threshold at 0 K of dissociative attachment, with the electron on what is lost, in eV", "methods_and_checks": ["A threshold is the least energy that an electron has to bring for the parts at rest, with no barrier or resonance calculated, and a negative one means that the step gives out energy. Single points in PySCF, in a triple-zeta basis with diffuse functions (quadruple zeta for CCSD(T)), on ωB97X-D3(BJ) structures, with a shared spin–orbit shift and, unless the value is vertical, zero-point energy. A member may never have been made. Each ion has the lowest form that any start reached. Other isomers weren't searched for, and may lie lower. Thresholds of attachment aren't checked against measurements."], "members": [{"member": "e⁻ + SiH2(py) → SiH(py) + H⁻", "ωB97M-V": 2.28, "PBE0-D3(BJ)": 2.28, "r²SCAN-D4": 2.18, "B2GP-PLYP-D3(BJ)": 2.57, "CCSD(T)": 2.35}, {"member": "e⁻ + GeH2(py) → GeH(py) + H⁻", "ωB97M-V": 2.16, "PBE0-D3(BJ)": 2.12, "r²SCAN-D4": 2.0, "B2GP-PLYP-D3(BJ)": 2.34, "CCSD(T)": 2.2}, {"member": "e⁻ + SnH2(py) → SnH(py) + H⁻", "ωB97M-V": 1.98, "PBE0-D3(BJ)": 1.98, "r²SCAN-D4": 1.88, "B2GP-PLYP-D3(BJ)": 2.12, "CCSD(T)": 2.0}], "agreement": {"margin": 0.05, "all methods": {"on_each_member's_sign": {"agree": 3, "disagree": 0}, "on_each_pair's_order": {"agree": 3, "disagree": 0}}, "PBE0-D3(BJ) against ωB97M-V": {"on_each_member's_sign": {"agree": 3, "disagree": 0}, "on_each_pair's_order": {"agree": 3, "disagree": 0}, "mean_difference": -0.0133, "mean_absolute_difference_as_percent_of_the_mean_size": 0.6, "mean_absolute_difference_in_changes_between_members_as_percent_of_their_mean_size": 13.3}, "r²SCAN-D4 against ωB97M-V": {"on_each_member's_sign": {"agree": 3, "disagree": 0}, "on_each_pair's_order": {"agree": 3, "disagree": 0}, "mean_difference": -0.12, "mean_absolute_difference_as_percent_of_the_mean_size": 5.6, "mean_absolute_difference_in_changes_between_members_as_percent_of_their_mean_size": 20.0}, "B2GP-PLYP-D3(BJ) against ωB97M-V": {"on_each_member's_sign": {"agree": 3, "disagree": 0}, "on_each_pair's_order": {"agree": 3, "disagree": 0}, "mean_difference": 0.203, "mean_absolute_difference_as_percent_of_the_mean_size": 9.5, "mean_absolute_difference_in_changes_between_members_as_percent_of_their_mean_size": 50.0}, "CCSD(T) against ωB97M-V": {"on_each_member's_sign": {"agree": 3, "disagree": 0}, "on_each_pair's_order": {"agree": 3, "disagree": 0}, "mean_difference": 0.0433, "mean_absolute_difference_as_percent_of_the_mean_size": 2.0, "mean_absolute_difference_in_changes_between_members_as_percent_of_their_mean_size": 16.7}}}, {"quantity": "the threshold at 0 K of dissociative ionisation, in eV", "methods_and_checks": ["A threshold is the least energy that an electron has to bring for the parts at rest, with no barrier or resonance calculated, and a negative one means that the step gives out energy. Single points in PySCF, in a triple-zeta basis with diffuse functions (quadruple zeta for CCSD(T)), on ωB97X-D3(BJ) structures, with a shared spin–orbit shift and, unless the value is vertical, zero-point energy. A member may never have been made. Each ion has the lowest form that any start reached. Other isomers weren't searched for, and may lie lower. The check that follows covers only the members that are marked as within it. On 16 measured thresholds of dissociative ionisation (of halomethanes, three hydrides and three carbonyls), ωB97M-V is off by a mean of 0.25 eV (2.1%), which passes the limit of 3% that was set beforehand, as do its trends."], "members": [{"member": "e⁻ + SiH2(py) → SiH(py)⁺ + H + 2 e⁻", "ωB97M-V": 8.86, "PBE0-D3(BJ)": 8.98, "r²SCAN-D4": 9.17, "B2GP-PLYP-D3(BJ)": 8.84, "CCSD(T)": 8.97}, {"member": "e⁻ + GeH2(py) → GeH(py)⁺ + H + 2 e⁻", "ωB97M-V": 8.67, "PBE0-D3(BJ)": 8.65, "r²SCAN-D4": 8.81, "B2GP-PLYP-D3(BJ)": 8.59, "CCSD(T)": 8.76}, {"member": "e⁻ + SnH2(py) → SnH(py)⁺ + H + 2 e⁻", "ωB97M-V": 8.37, "PBE0-D3(BJ)": 8.29, "r²SCAN-D4": 8.43, "B2GP-PLYP-D3(BJ)": 8.22, "CCSD(T)": 8.4}], "agreement": {"margin": 0.05, "all methods": {"on_each_member's_sign": {"agree": 3, "disagree": 0}, "on_each_pair's_order": {"agree": 3, "disagree": 0}}, "PBE0-D3(BJ) against ωB97M-V": {"on_each_member's_sign": {"agree": 3, "disagree": 0}, "on_each_pair's_order": {"agree": 3, "disagree": 0}, "mean_difference": 0.00667, "mean_absolute_difference_as_percent_of_the_mean_size": 0.8, "mean_absolute_difference_in_changes_between_members_as_percent_of_their_mean_size": 40.8}, "r²SCAN-D4 against ωB97M-V": {"on_each_member's_sign": {"agree": 3, "disagree": 0}, "on_each_pair's_order": {"agree": 3, "disagree": 0}, "mean_difference": 0.17, "mean_absolute_difference_as_percent_of_the_mean_size": 2.0, "mean_absolute_difference_in_changes_between_members_as_percent_of_their_mean_size": 51.0}, "B2GP-PLYP-D3(BJ) against ωB97M-V": {"on_each_member's_sign": {"agree": 3, "disagree": 0}, "on_each_pair's_order": {"agree": 3, "disagree": 0}, "mean_difference": -0.0833, "mean_absolute_difference_as_percent_of_the_mean_size": 1.0, "mean_absolute_difference_in_changes_between_members_as_percent_of_their_mean_size": 26.5}, "CCSD(T) against ωB97M-V": {"on_each_member's_sign": {"agree": 3, "disagree": 0}, "on_each_pair's_order": {"agree": 3, "disagree": 0}, "mean_difference": 0.0767, "mean_absolute_difference_as_percent_of_the_mean_size": 0.9, "mean_absolute_difference_in_changes_between_members_as_percent_of_their_mean_size": 16.3}}}, {"quantity": "the threshold at 0 K of dissociative attachment, with the electron on what remains, in eV", "methods_and_checks": ["A threshold is the least energy that an electron has to bring for the parts at rest, with no barrier or resonance calculated, and a negative one means that the step gives out energy. Single points in PySCF, in a triple-zeta basis with diffuse functions (quadruple zeta for CCSD(T)), on ωB97X-D3(BJ) structures, with a shared spin–orbit shift and, unless the value is vertical, zero-point energy. A member may never have been made. Each ion has the lowest form that any start reached. Other isomers weren't searched for, and may lie lower. Thresholds of attachment aren't checked against measurements."], "members": [{"member": "e⁻ + SiH2(py) → SiH(py)⁻ + H", "note": "In ωB97M-V, SiH(py)⁻ is a mixture of spins (⟨S²⟩ is 0.69, against 0.00 for a pure singlet), and no energy is corrected for that.", "ωB97M-V": 2.32, "PBE0-D3(BJ)": 2.06, "r²SCAN-D4": 2.04, "B2GP-PLYP-D3(BJ)": 2.34, "CCSD(T)": 2.24}, {"member": "e⁻ + GeH2(py) → GeH(py)⁻ + H", "note": "In ωB97M-V, GeH(py)⁻ is a mixture of spins (⟨S²⟩ is 0.80, against 0.00 for a pure singlet), and no energy is corrected for that.", "ωB97M-V": 2.24, "PBE0-D3(BJ)": 1.98, "r²SCAN-D4": 1.92, "B2GP-PLYP-D3(BJ)": 2.24, "CCSD(T)": 2.19}, {"member": "e⁻ + SnH2(py) → SnH(py)⁻ + H", "note": "The triplet of SnH(py)⁻ lies too close to its singlet to be sure of its spin. In ωB97M-V, SnH(py)⁻ is a mixture of spins (⟨S²⟩ is 0.87, against 0.00 for a pure singlet), and no energy is corrected for that.", "ωB97M-V": 2.07, "PBE0-D3(BJ)": 1.81, "r²SCAN-D4": 1.76, "B2GP-PLYP-D3(BJ)": 2.05, "CCSD(T)": 2.02}], "agreement": {"margin": 0.05, "all methods": {"on_each_member's_sign": {"agree": 3, "disagree": 0}, "on_each_pair's_order": {"agree": 2, "disagree": 0, "too_close_to_tell": 1}}, "PBE0-D3(BJ) against ωB97M-V": {"on_each_member's_sign": {"agree": 3, "disagree": 0}, "on_each_pair's_order": {"agree": 3, "disagree": 0}, "mean_difference": -0.26, "mean_absolute_difference_as_percent_of_the_mean_size": 11.8, "mean_absolute_difference_in_changes_between_members_as_percent_of_their_mean_size": 0.0}, "r²SCAN-D4 against ωB97M-V": {"on_each_member's_sign": {"agree": 3, "disagree": 0}, "on_each_pair's_order": {"agree": 3, "disagree": 0}, "mean_difference": -0.303, "mean_absolute_difference_as_percent_of_the_mean_size": 13.7, "mean_absolute_difference_in_changes_between_members_as_percent_of_their_mean_size": 16.0}, "B2GP-PLYP-D3(BJ) against ωB97M-V": {"on_each_member's_sign": {"agree": 3, "disagree": 0}, "on_each_pair's_order": {"agree": 3, "disagree": 0}, "mean_difference": 0.0, "mean_absolute_difference_as_percent_of_the_mean_size": 0.6, "mean_absolute_difference_in_changes_between_members_as_percent_of_their_mean_size": 16.0}, "CCSD(T) against ωB97M-V": {"on_each_member's_sign": {"agree": 3, "disagree": 0}, "on_each_pair's_order": {"agree": 2, "disagree": 0, "too_close_to_tell": 1}, "mean_difference": -0.06, "mean_absolute_difference_as_percent_of_the_mean_size": 2.7, "mean_absolute_difference_in_changes_between_members_as_percent_of_their_mean_size": 12.0}}}]}